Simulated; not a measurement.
{"formula": "VMoO5", "space_group": "P4/n", "property": "electronic permittivity and Born charges", "method": {"name": "HSE06 perturbation theory, with the ions held, on the structure from r²SCAN+U+rVV10 (U = 1 eV on V and 2.7 eV on Mo), in its magnetic order", "program": "dft", "known_error": "In our tests of HSE06 on 15 magnetic insulators, beside four in which it gave no value or didn't finish, the electronic permittivity was typically 6% from the measured one, and no crystal's mean error was much over 10%, except in two compounds of Eu, whose values were 20 and 51% too high."}, "notes": ["The indices and the reflectance, at normal incidence, hold well below the gap and above the vibrations, and the polarisability is by Clausius and Mossotti's relation. A single permittivity is a mean over directions, and the single index and the reflectance follow from the mean electronic permittivity. The principal indices are listed lowest first, and the birefringence is their spread.", "Tensors have x along a and y in the plane of a and b, and a Born tensor is that of the atom at its site's listed position, with a row for each direction of the field. An element's sites are numbered in the structure's order.", "The structure's stability wasn't tested in HSE06.", "The remaining notes are on the crystal's structure and ground state.", "r²SCAN+U+rVV10 can choose the wrong magnetic order, or give one to a crystal that really has none.", "A U can give moments to a compound with one d electron that really has none, as it does the metal SrVO₃, and VO₂, whose ions really pair."], "values": {"electronic_permittivity": 4.28, "refractive_index": 2.07, "principal_refractive_indices": [1.986, 2.108, 2.108], "birefringence": 0.122, "reflectance_below_the_gap": 0.121, "electronic_polarisability_Å3_per_formula_unit": 11.0, "electronic_permittivity_tensor": [[4.44, 0, 0], [0, 4.44, 0], [0, 0, 3.95]], "born_charges_e": [{"site": "V", "mean": 4.69, "tensor": [[4.8, -0.61, 0], [0.61, 4.8, 0], [0, 0, 4.47]]}, {"site": "Mo", "mean": 4.93, "tensor": [[5.25, 0.47, 0], [-0.47, 5.25, 0], [0, 0, 4.3]]}, {"site": "O1", "mean": -1.79, "tensor": [[-1.02, 0.09, 0], [-0.09, -1.02, 0], [0, 0, -3.31]]}, {"site": "O2", "mean": -1.96, "tensor": [[-3.79, -0.27, -1.58], [-0.29, -0.73, -0.19], [-0.87, -0.24, -1.37]]}]}, "structure": {"origin_choice": 2, "cell": {"a": 6.553, "c": 4.127}, "sites": [["V", "2c", 0.25, 0.25, 0.3434], ["Mo", "2a", 0.25, 0.75, 0], ["O", "2c", 0.25, 0.25, 0.7326], ["O", "8g", 0.0367, 0.6911, 0.7563]], "relaxed_in": "r²SCAN+U+rVV10 (U = 1 eV on V and 2.7 eV on Mo)", "starting_structure": "a measured one from the Crystallography Open Database"}, "ground_state": {"method": "r²SCAN+U+rVV10", "program": "dft", "energy_above_hull_meV_per_atom": 5, "magnetic_order": "antiferromagnetic"}, "notes_on_the_results": {"notes": ["The remaining notes are on the crystal's structure and ground state.", "An estimate puts this formula's other structure higher. It rests on a stored DFT result in the DFT code's r²SCAN+U, shifted by a fit to the scale of the DFT code's r²SCAN+U+rVV10. Only the shift depends on a structure that a learned potential relaxed."]}, "run_times": {"this_property": ["HSE06 single point (14 atoms, 24 k-points, spin-polarised): 91 s on 16 vCPUs (AMD EPYC).", "HSE06 DFPT permittivity and Born charges with their ground state (14 atoms, 24 k-points, spin-polarised): 4.9 min on 16 vCPUs (AMD EPYC).", "Together these used 1.7 vCPU-hours."]}}